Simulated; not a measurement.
{"formula": "C8H9F2N3O4", "space_group": "P2_1", "property": "effective masses", "method": {"name": "r²SCAN+rVV10 without spin–orbit coupling or phonons, as the bare bands' conductivity masses, averaged over each edge's carriers at 300 K", "program": "The DFT code and BoltzTraP2 26.3.1"}, "notes": ["A carrier's mass is the harmonic mean over directions.", "The distance to the next band is the least at one k-point, among the states within 0.1 eV of the edge.", "A density-of-states mass gives the effective density of states at 300 K, and can lie under the conductivity mass where a band isn't parabolic.", "Values are capped at 50 mₑ. A heavier mass is only rough, and the interpolation's noise can make it far too light.", "Coordinates of k are in the reciprocal axes of the conventional cell.", "The remaining notes are on the crystal's structure and ground state.", "In a crystal of molecules, the gap in r²SCAN+rVV10 was typically 35 to 45% narrower than by G₀W₀ in our tests."], "values": {"electron_mass_mₑ": 34, "electron_masses_by_direction_mₑ": {"along b": 15, "at 5° from c": "over 50", "at 5° from the normal to the bc plane": "over 50"}, "electron_density_of_states_mass_mₑ": 15, "effective_density_of_conduction_states_at_300_K_per_cm3": 1.5e+21, "conduction_bottom_at": "zone-boundary point k = (0.5, 0, 0)", "distance_to_the_next_conduction_band_eV": 0.0, "hole_mass_mₑ": 5.5, "hole_masses_by_direction_mₑ": {"along b": 2.6, "at 3° from a": 6.5, "at 3° from the normal to the ab plane": "over 50"}, "hole_density_of_states_mass_mₑ": 5.6, "effective_density_of_valence_states_at_300_K_per_cm3": 3.3e+20, "valence_top_at": "zone-boundary point k = (0.5, 0, 0)", "distance_to_the_next_valence_band_eV": 0.0}, "structure": {"cell": {"a": 8.527, "b": 5.441, "c": 10.001, "beta": 102.8}, "sites": [["C", "2a", 0.051, 0, 0.3145], ["C", "2a", 0.1429, -0.0003, 0.4629], ["C", "2a", 0.1634, 0.139, 0.2391], ["C", "2a", 0.1975, 0.0773, 0.004], ["C", "2a", 0.2477, 0.225, 0.4679], ["C", "2a", 0.3463, 0.6433, 0.103], ["C", "2a", 0.3496, 0.7164, 0.9635], ["C", "2a", 0.387, 0.2339, 0.5914], ["H", "2a", 0.0152, 0.8193, 0.2718], ["H", "2a", 0.0652, 0.0013, 0.5359], ["H", "2a", 0.0999, 0.2974, 0.1854], ["H", "2a", 0.1729, 0.3885, 0.4693], ["H", "2a", 0.2709, 1, 0.8274], ["H", "2a", 0.3419, 0.3761, 0.7608], ["H", "2a", 0.4013, 0.4714, 0.1434], ["H", "2a", 0.4667, 0.0763, 0.5926], ["H", "2a", 0.4571, 0.4017, 0.5919], ["O", "2a", 0.1261, 0.2664, 0.9625], ["O", "2a", 0.2995, 0.2139, 0.341], ["O", "2a", 0.3172, 0.2245, 0.7086], ["O", "2a", 0.4206, 0.6036, 0.8882], ["N", "2a", 0.2176, 0.9933, 0.1377], ["N", "2a", 0.2661, 0.9281, 0.9219], ["N", "2a", 0.2847, 0.7771, 0.184], ["F", "2a", 0.0869, 0.642, 0.694], ["F", "2a", 0.2392, 0.7908, 0.4862]], "relaxed_in": "r²SCAN+rVV10", "starting_structure": "a measured one from the Crystallography Open Database"}, "ground_state": {"method": "r²SCAN+rVV10", "program": "dft", "energy_above_hull_meV_per_atom": 304, "magnetic_order": "none"}, "notes_on_the_results": {"notes": ["Electrons, whose edge lies at the zone-boundary point k = (0.5, 0, 0): 15.2 mₑ along b, 59 at 5° from c and 230 at 5° from the normal to the bc plane, with a harmonic mean of 34.4. Their density-of-states mass, with all bands and valleys, is 15.0 mₑ. At the edge's own wavevector, the next band lies 0.22 eV higher. Among the states within 0.1 eV of the edge, that vertical distance falls to zero.", "Holes, whose edge lies at the zone-boundary point k = (0.5, 0, 0): 2.65 mₑ along b, 6.55 at 3° from a and 53 at 3° from the normal to the ab plane, with a harmonic mean of 5.46. Their density-of-states mass, with all bands and valleys, is 5.55 mₑ. At the edge's own wavevector, the next band lies 0.12 eV lower. Among the states within 0.1 eV of the edge, that vertical distance falls to zero.", "The remaining notes are on the crystal's structure and ground state.", "Its volume ends 8% smaller than in the measured structure from which it began. The calculation leaves out thermal and zero-point expansion."], "on_the_method": {"known_error": "We have no test on crystals of molecules or on bands as narrow as its electrons' and holes', whose masses depend strongly on the functional, and whose real carriers often hop as small polarons."}}, "run_times": {"this_property": ["r²SCAN+rVV10 single point with band energies, 5 runs (52 atoms, 24 k-points): from 14 s (bands at 20 k-points) to 81 s (bands at 320 k-points) on 16 vCPUs (AMD EPYC), summing to 3.9 min.", "BoltzTraP2, band interpolation and Boltzmann transport (52 atoms, 8 bands, 208 irreducible k-points): 4 s on 4 vCPUs (AMD EPYC).", "Together these used 62 vCPU-minutes."]}}